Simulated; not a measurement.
{"formula": "BiAlO3", "space_group": "Pmc2_1", "property": "lattice thermal conductivity", "of": {"temperature_K": 600}, "method": {"name": "the phonons' Boltzmann equation with three-phonon, four-phonon and isotope scattering, and wave-like tunnelling between branches, on forces from r²SCAN", "program": "The DFT code, phono3py 4.13 and FourPhonon 1.3, with our own scripts for the force constants", "known_error": "In our tests near 300 K, some in PBEsol, crystals that were too anharmonic for this method or had imaginary modes came out at 0.3 to 4 times the measured value."}, "notes": ["The crystal is taken as perfectly ordered, and any mixing of its elements on one kind of site, as in a solid solution, would usually lower the conductivity, and greatly if their masses differ widely.", "Wavevectors q are in the reciprocal axes of the conventional cell.", "The vibrations are calculated without spin–orbit coupling, which can shift them with such heavy atoms.", "The remaining notes are on the crystal's structure and ground state.", "With spin–orbit coupling a gap in r²SCAN is usually too narrow, so it needn't be nearer the real one than the gap without."], "caution": "Some of these results are doubtful; see the notes after them.", "values": {"conductivity_W_per_m_K": null}, "structure": {"cell": {"a": 3.637, "b": 5.593, "c": 5.75}, "sites": [["Bi", "2a", 0, 0.1952, 0], ["Al", "2b", 0.5, 0.2953, 0.4372], ["O", "2a", 0, 0.2381, 0.3819], ["O", "2b", 0.5, 0.0222, 0.6247], ["O", "2b", 0.5, 0.4635, 0.144]], "relaxed_in": "r²SCAN", "starting_structure": "a calculated one from the Alexandria database"}, "ground_state": {"method": "r²SCAN", "program": "dft", "energy_above_hull_meV_per_atom": 59, "magnetic_order": "none"}, "notes_on_the_results": {"notes": ["The conductivity isn't settled, since at 600 K the calculated widths of its phonons are on average 9.1% of their frequencies, and we trust this perturbation theory only up to 8%. The fitted force constants give no imaginary phonon.", "The solution itself came to 2.44 W/(m K), as a mean over directions. That and the figures below may be far off, and count as no values. In our tests, crystals that were too anharmonic mostly came out at 0.4 to 0.9 times their measured conductivities, but CuI at 4 times. The force constants were fitted to the forces in 142 randomly displaced supercells, with Born charges found by perturbation theory with r²SCAN.", "By direction, the solution came to 3.35 W/(m K) along a, 2.10 along b and 1.87 along c.", "The heat capacity is 3.27 MJ/(m³ K). In displacements as large as classical thermal motion's, the cubic forces are 18% of the harmonic ones. The strongest bonds set that figure, which says little of a loosely held atom. Over all the modes, most of which carry little heat, the phonons' widths are on average 9.1% of their frequencies. Four-phonon collisions make 28% of the scattering of those that carry the heat.", "Half of the heat is carried by phonons below 60 cm⁻¹, and nine tenths below 451, in a spectrum that reaches 789. Half is carried by free paths of over 6.1 nm, in modes that hold 0.92% of the heat capacity. Half is carried by phonons that are faster than 2.6 km/s, and half by those that live longer than 2.3 ps. These medians follow whichever modes still carry the heat, so more scattering can raise them.", "By frequency, in steps of 100 cm⁻¹ from zero, the shares of the heat are 67, 10, 6, 4, 5 and 5%, with 2% above 600. By branch, counted from the lowest at each wavevector, the first 6 carry 21, 19, 17, 5, 8 and 2%, and the other 24 together 27%.", "These are the 8 modes with the largest shares of the heat on this mesh of 1,053 wavevectors, each with its number of equivalent wavevectors, its frequency, speed and lifetime, and their joint share: branch 1 at q = (1/13, 0, 0), ×2, 25 cm⁻¹, 3.5 km/s, 51 ps, 5.0%; branch 3 at q = (0, 0, 1/9), ×2, 32 cm⁻¹, 4.6 km/s, 25 ps, 3.7%; branch 3 at q = (0, 1/9, 0), ×2, 31 cm⁻¹, 4.6 km/s, 20 ps, 3.0%; branch 2 at q = (1/13, 1/9, 1/9), ×8, 39 cm⁻¹, 3.1 km/s, 13 ps, 3.0%; branch 2 at q = (0, 1/9, 1/9), ×4, 30 cm⁻¹, 3.1 km/s, 22 ps, 2.6%; branch 2 at q = (1/13, 1/9, 0), ×4, 30 cm⁻¹, 3.1 km/s, 19 ps, 2.3%; branch 3 at q = (1/13, 0, 0), ×2, 40 cm⁻¹, 5.5 km/s, 9.4 ps, 2.3%; branch 1 at q = (1/13, 1/9, 0), ×4, 26 cm⁻¹, 2.8 km/s, 22 ps, 2.2%. The modes nearest Γ also stand for the longer waves that the mesh misses, so their shares, and those of the lowest frequencies, depend on the mesh. The four-phonon rates are sampled at random, so the lifetime and share of a mode that is scattered mostly that way can be far off.", "It would be 35% higher without four-phonon scattering, the same with one isotope of each element, and the same by relaxation times, which treat every collision as resisting the flow. Tunnelling between modes gives 32% of it, or 0.78 W/(m K), which is left out of the shares of the heat above. Our own correction for the longest sound waves, which phono3py's mesh samples poorly, gives 9% of the conductivity. In grains of 100 nm, whose walls scatter every phonon, it is 2.11 W/(m K), or 86% as much. That includes 0.78 W/(m K) of tunnelling, which was calculated again with the walls' scattering added to the modes' widths. Of the heat in those grains, tunnelling aside, half is carried below 81 cm⁻¹ and nine tenths below 485, and the lowest three branches carry 48%. With tunnelling, the conductivity within such a grain is 2.83 W/(m K) along a, 1.84 along b and 1.66 along c. Tunnelling isn't calculated again for the mean values without four-phonon scattering and with one isotope of each element, but is held at 0.78 W/(m K).", "By the fitted force constants, the lowest optical mode at Γ is 52 cm⁻¹, moving the atoms mostly along a, with 100% of its kinetic energy on Bi; and the lowest mode of the waves that double the cell, at q = (1/2, 0, 0), is 45 cm⁻¹, moving the atoms mostly along b, with 93% of its kinetic energy on Bi. A mode can be low because its atoms are heavy, so these shares needn't show which atom is held most loosely.", "At 600 K its phonons are strongly damped. Heat then also shifts their frequencies, which is left out, and can change the value by a third or more.", "A separate calculation of its harmonic spectrum, by frozen waves, found no imaginary mode at its own wavevectors.", "The remaining notes are on the crystal's structure and ground state.", "Another structure of this formula, one built by analogy with a form of BiGaO₃, in space group Pcca, lies 13 meV per atom below the crystal.", "Another structure of this formula, a measured one (COD 4002369) in space group R3c, lies 6 meV per atom below the crystal.", "Without spin–orbit coupling, a wide gap in r²SCAN of an oxide of Bi is typically within about 10% of the measured edge of absorption."]}, "run_times": {"this_property": ["Drawing of randomly displaced supercells: 1 s on 4 vCPUs (AMD EPYC).", "r²SCAN single point, 138 runs: from 11 s (30 atoms, 2×2×2 k-mesh) to 47 s (50 atoms, 2×2×2 k-mesh) on 4 vCPUs (Intel Xeon), summing to 56 min.", "r²SCAN single point, 8 runs (50 atoms, 12 k-points): 6 to 18 s each on 16 vCPUs, summing to 88 s.", "r²SCAN DFPT permittivity and Born charges with their ground state (10 atoms, 72 k-points, further k-points of its own for the field's response): 29 s on 4 vCPUs (Intel Xeon).", "phono3py and FourPhonon, phonon Boltzmann transport with three-phonon scattering and randomly sampled four-phonon processes, after a fit of force constants to given forces (10 atoms, 1,053 three-phonon q-points): 4.8 min on 16 vCPUs (AMD EPYC).", "Together these used 5.4 vCPU-hours."]}}